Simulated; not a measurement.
{"formula": "Ga4Bi3As", "space_group": "P-43m", "property": "relaxed structure and formation energy", "method": {"name": "r²SCAN+rVV10", "program": "dft", "known_error": "On compounds with a large volume per atom in our tests, it missed measured formation enthalpies by 0.06 eV per atom and volumes by 1.7% on average. Its competing phases and elements may have used one too. Put on one zero, their energies agreed within 0.13 meV per atom in nine of ten, but about one magnetic run in fifty ended in another state."}, "notes": ["A learned potential took the relaxation's first steps, and DFT finished it. No distortion of lower symmetry was looked for, except any that an order of spins or orbitals brings, so the crystal may be unstable against one.", "The hull is built from a list of measured and predicted phases of these elements, in the same method. Most of those were relaxed by a learned potential and then loosely by DFT, which in a few left the potential's cell as it was.", "Without spin–orbit coupling, which lowers free atoms of Tl, Pb, Bi and Po, the cohesive energy is too high.", "The states at the Fermi level are averaged over about 0.1 eV."], "structure": {"cell": {"a": 6.149}, "sites": [["Ga", "4e", 0.2368, 0.2368, 0.2368], ["Bi", "3c", 0, 0.5, 0.5], ["As", "1a", 0, 0, 0]], "relaxed_in": "r²SCAN+rVV10", "before_relaxation": {"source": "a calculated one from the Open Quantum Materials Database", "space_group": "P-43m", "cell": {"a": 6.259}, "sites": [["Ga", "4e", 0.2368, 0.2368, 0.2368], ["Bi", "3c", 0, 0.5, 0.5], ["As", "1a", 0, 0, 0]]}}, "values": {"formation_energy_eV_per_atom": -0.063, "energy_above_hull_meV_per_atom": 47, "cohesive_energy_eV_per_atom": 2.92, "band_gap_eV": 0.0, "states_at_fermi_level_per_eV_per_atom": 0.03, "unenhanced_sommerfeld_coefficient_mJ_per_K2_per_mol_of_atoms": 0.08, "density_g_per_cm3": 7.0, "volume_Å3_per_atom": 29.06, "magnetic_order": "none", "formation_energy_with_spin_orbit_eV_per_atom": -0.042, "band_gap_with_spin_orbit_eV": 0.0, "states_at_fermi_level_with_spin_orbit_per_eV_per_atom": 0.07, "dimensions_of_bonding": 3, "is_polar": false, "nearest_neighbours_Å": {"Ga–As": 2.52, "Ga–Bi": 2.71}, "neighbours": {"Ga": "1 As at 2.52 Å and 3 Bi at 2.71 Å", "Bi": "4 Ga at 2.71 Å [tetrahedron, angles 107 to 115°]", "As": "4 Ga at 2.52 Å [AsGa₄ tetrahedron]"}, "lowest_mixture_of_other_formulas": [{"formula": "Bi", "share_of_atoms": 0.375}, {"formula": "Ga", "share_of_atoms": 0.375}, {"formula": "GaAs", "space_group": "F-43m", "share_of_atoms": 0.25, "formation_energy_eV_per_atom": -0.441, "structure_is_from": "the Materials Project"}], "energy_above_that_mixture_meV_per_atom": 47}, "notes_on_the_results": {"notes": ["The values with spin–orbit coupling rest on a further run, with no atom moved. All the others leave it out. In our tests on four compounds of Pb, formation energies lay 0.12 eV per atom below measured enthalpies on average without the coupling, and 0.03 below with it. The coupling's change in the states at the Fermi level is only rough, above all near a band's edge, since its tetrahedra aren't corrected for the bands' curvature. The states vary steeply with energy near the Fermi level, so their average can be far from the density at that level itself.", "The formation energy is relative to α-Ga, rhombohedral Bi and grey As.", "Another structure of this formula, one from the Materials Project in space group R3m, lies 9 meV per atom above the crystal.", "No moments survive from a start with parallel spins.", "It has no gap, as the valence and conduction bands overlap, by at least 0.23 eV.", "With spin–orbit coupling it has no gap, as the valence and conduction bands overlap by at least 0.68 eV. Without it there is none, as they overlap by at least 0.23 eV. The two overlaps come from different k-points, so a change in them needn't all be the coupling's."]}, "run_times": {"relaxation_and_ground_state": ["The learned potential PET-MAD, first guess at the structure, which DFT may not use (8 atoms): 15 s on 4 vCPUs (AMD EPYC).", "r²SCAN+rVV10 single point, 4 runs (8 atoms): from 8 s (128 k-points, light settings) to 16 s (54 k-points, spin-polarised) on 4 vCPUs, summing to 52 s.", "r²SCAN+rVV10 relaxation (8 atoms, 256 k-points, 5 steps): 10 s on 16 vCPUs (AMD EPYC).", "r²SCAN+rVV10 single point with band energies, 2 runs (8 atoms, 256 k-points): 10 s (bands at 72 k-points) and 13 s (bands at 140 k-points) on 16 vCPUs (AMD EPYC).", "r²SCAN+rVV10 single point with band energies (8 atoms, 256 k-points, bands at 4 k-points): 13 s on 4 vCPUs (Intel Xeon).", "r²SCAN+rVV10 single point with density of states (8 atoms, 5×5×5 k-mesh, 10×10×10 k-mesh for the density of states): 21 s on 4 vCPUs (AMD EPYC).", "r²SCAN+rVV10+SOC single point with density of states (8 atoms, 5×5×5 k-mesh, 10×10×10 k-mesh for the density of states): 23 s on 16 vCPUs (AMD EPYC).", "r²SCAN+rVV10+SOC single point with band energies (8 atoms, 5×5×5 k-mesh, bands at 9 k-points): 9 s on 16 vCPUs (AMD EPYC).", "Together these used 24 vCPU-minutes."]}}